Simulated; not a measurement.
{"formula": "Na3Ba2EuBiSb2", "space_group": "Amm2", "property": "orbital make-up of the electronic states", "method": {"name": "r²SCAN+rVV10, with Löwdin's projections of the states", "program": "our DFT code", "known_error": "In our tests on 61 crystals, our DFT code and VASP agreed within 0.05 eV on a centre and 1 point on a share nine times in ten, but another choice of orbitals often changes a share by 10 to 60% of itself, and typically moves a centre by 0.1 eV, or by 0.3 for an early metal's d and 0.7 for a metal's p."}, "notes": ["Our DFT code projects the states on free atoms' orbitals, made orthogonal by Löwdin's method, and our own script averages over energy, so counts and shares are approximate.", "A shell's centre is the mean energy of the middle 80% of its filled states, over all its element's atoms, and its marks are the means around their 10% and 90% points. Its count includes its share of the bonds, so a formally empty shell has one too.", "Energies are from the valence-band top, and states are counted down to −12 eV, or −17 for Ba 5p, Eu 5d, Bi 6s, Bi 6p, Sb 5s and Sb 5p. A shell may have gaps between its marks, so its centre is a mean and needn't be a level. Weight in a distant band can pull a mark far out, and the centre too.", "The shares of the highest filled and the lowest empty state are means over any states that are degenerate with them. Those within 0.3 eV can differ, since a flatter band nearby can outweigh that state.", "The rest of the states lies in shells that aren't named, such as most elements' outer s, or in no orbital, as between the atoms. Most metals' empty p shells aren't projected on, so their neighbours' counts and shares take in part of that weight.", "The empty d shell of Ba is projected on for the shares, and not for the counts.", "The d shells of Ba and Eu are wide enough to take in part of the neighbours' states, so their weight in the filled states can be too high.", "The remaining notes are on the crystal's structure and ground state.", "r²SCAN can make the volume of a compound of divalent Eu 5% too small.", "r²SCAN puts europium's filled 4f states too high, so the real gap may be much wider than r²SCAN's.", "With spin–orbit coupling a gap in r²SCAN+rVV10 is usually too narrow, so it needn't be nearer the real one than the gap without.", "r²SCAN+rVV10 can choose the wrong magnetic order, or give one to a crystal that really has none."], "caution": "The crystal's structure or ground state is in some doubt; see the notes after the results.", "structure": {"cell": {"a": 4.987, "b": 14.34, "c": 8.482}, "sites": [["Na", "2a", 0, 0, 0], ["Na", "4d", 0, 0.1212, 0.3665], ["Ba", "4e", 0.5, 0.2117, 0.0281], ["Eu", "2b", 0.5, 0, 0.6577], ["Bi", "2b", 0.5, 0, 0.2541], ["Sb", "4d", 0, 0.1597, 0.7387]], "relaxed_in": "r²SCAN+rVV10", "starting_structure": "a calculated one from the Open Quantum Materials Database"}, "values": {"filled_shells": {"Ba 5p": {"electrons_per_atom": 6.0, "centre_eV": -14.34, "lower_mark_eV": -14.5, "upper_mark_eV": -14.2}, "Eu 5d": {"electrons_per_atom": 1.4, "centre_eV": null, "lower_mark_eV": null, "upper_mark_eV": -1.3}, "Eu 4f": {"electrons_per_atom": 7.0, "centre_eV": -0.13, "lower_mark_eV": -0.2, "upper_mark_eV": -0.1}, "Bi 6s": {"electrons_per_atom": 1.8, "centre_eV": -10.54, "lower_mark_eV": -10.6, "upper_mark_eV": -10.4}, "Bi 6p": {"electrons_per_atom": 4.6, "centre_eV": -1.96, "lower_mark_eV": -2.9, "upper_mark_eV": -1.3}, "Sb 5s": {"electrons_per_atom": 1.7, "centre_eV": -8.75, "lower_mark_eV": -9.0, "upper_mark_eV": -8.4}, "Sb 5p": {"electrons_per_atom": 4.6, "centre_eV": -1.9, "lower_mark_eV": -2.9, "upper_mark_eV": -1.3}}, "shares_within_0.3_eV_of_the_valence_band_top_percent": {"Eu 4f": 98, "Ba 5d": 1, "Sb 5p": 1}, "shares_within_0.3_eV_of_the_conduction_band_bottom_percent": {"Ba 5d": 54, "Eu 5d": 30, "Sb 5p": 3, "Eu 4f": 2, "Bi 6p": 1, "the rest": 9}, "shares_of_the_highest_filled_state_percent": {"Eu 4f": 89, "Sb 5p": 9, "Eu 5d": 1, "the rest": 1}, "shares_of_the_lowest_empty_state_percent": {"Ba 5d": 53, "Eu 5d": 33, "Eu 4f": 2, "Sb 5p": 1, "the rest": 10}, "other_spins_edge_below_the_valence_band_top_eV": 0.84, "other_spins_edge_above_the_conduction_band_bottom_eV": 0.17, "top_and_bottom_have_opposite_spins": false}, "ground_state": {"method": "r²SCAN+rVV10", "program": "our DFT code", "energy_above_hull_meV_per_atom": 6, "magnetic_order": "ferromagnetic", "kind_of_order_is_decided_in_this_method": false}, "notes_on_the_results": {"notes": ["Part of Eu 5d lies far down, among the s bands, which pull its lower mark down to −9.1 eV, and can pull its centre too, which comes out at −2.85 eV, so neither is given as a value.", "The highest energy at which Ba 5p holds most of the states is −14.12 eV, and the next band begins 3.45 eV above that.", "These states are calculated without spin–orbit coupling, which would split Ba 5p, Bi 6p, Eu 4f and Sb 5p, and could mix or swap the make-up of the band edges.", "The remaining notes are on the crystal's structure and ground state.", "The magnetic order is undecided, since the lowest states are too close to rank with confidence.", "The gap depends on the order: in r²SCAN+rVV10 and on the same k-points, another state, with opposed spins and no net moment, has a gap that is 0.10 eV wider."]}, "run_times": {"this_property": ["Our DFT code, r²SCAN+rVV10 single point with density of states, 2 runs (9 atoms, 96 k-points, 704-point k-mesh for the density of states, spin-polarised): 2.3 to 2.8 min each on 16 vCPUs (Intel Xeon).", "Of these, the runs added for the analysis of the shells (methods run: r²SCAN+rVV10) used 45 vCPU-minutes.", "Of these, the runs added for the analysis of the band edges (methods run: r²SCAN+rVV10) used 37 vCPU-minutes.", "A calculation may also rest on runs that weren't added for it."]}}